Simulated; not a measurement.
{"formula": "YCu2AlSi", "space_group": "I4mm", "property": "optical response and colour of a metal", "method": {"name": "r²SCAN", "program": "dft", "known_error": "In our tests on 21 metals, its reflectance near 633 nm missed the measured one by 4 percentage points in the median, but by 19 to 28 in copper, TiN and AuAl₂, and in an earlier test by 38 in VN."}, "notes": ["The spectrum is that of independent particles, without local fields or spin–orbit coupling. The free electrons' damping isn't calculated, but taken as 0.1 eV. The transitions between bands are smeared by 0.1 eV, and their lifetimes, which would smooth peaks and dips, are left out.", "A reflectance is a flat surface's at normal incidence, and the colour is that of its mirror reflection in daylight. They and ε are means over polarisations. The film is free-standing and has that mean ε, and the sunlight is AM1.5G. The sphere is far smaller than the wavelength, and a value for a range is a mean over photon energy. The dip is the lowest clear local minimum from 390 to 750 nm, and its place is only rough.", "r²SCAN puts the filled d bands of Cu too high, so any transitions from them begin too low, in a true metal by some tenths of an eV.", "The lowest plasmon is taken as the first energy at which ε₁ rises through zero with an ε₂ under 2, or under 5 if that zero is sharp. The strongest peak of energy loss can lie far higher. Over 8 eV ε₁ often grazes zero, so the plasmon can be many eV wide, and another zero could have counted. Its energy hasn't been tested against measurement."], "structure": {"cell": {"a": 4.043, "c": 10.025}, "sites": [["Y", "2a", 0, 0, 0], ["Cu", "4b", 0, 0.5, 0.2408], ["Al", "2a", 0, 0, 0.374], ["Si", "2a", 0, 0, 0.6196]], "relaxed_in": "r²SCAN", "starting_structure": "a calculated one from the Open Quantum Materials Database"}, "values": {"unscreened_plasma_energy_of_free_electrons_eV": 5.87, "least_unscreened_plasma_energy_over_polarisations_eV": 5.43, "polarisation_of_plasmon_and_onset": "along c", "lowest_plasmon_eV": 14.89, "interband_onset_eV": null, "reflectance_percent": {"450 nm": 43, "550 nm": 45, "633 nm": 47, "650 nm": 48}, "permittivity_at_633_nm": {"ε1": -0.72, "ε2": 12}, "dip_in_reflectance": {"wavelength_nm": 480, "reflectance_percent": 40}, "interband_ε2": {"0.5 eV": 17, "0.75 eV": 16, "1 eV": 23, "1.25 eV": 16, "1.5 eV": 15, "2 eV": 12, "3 eV": 13, "5 eV": 8.6}, "plasmonic_quality_−ε1/ε2_at_633_nm": 0.06, "colour_CIELAB": {"L*": 73, "a*": 1, "b*": 2, "C*": 2}, "sunlight_absorbed_by_an_opaque_piece_percent": 42, "daylight_through_a_10_nm_film_percent": 34, "width_of_hyperbolic_range_eV": 0.0, "absorption_of_a_small_sphere_in_water_um2_per_um3": {"400 to 700 nm": 18, "700 to 1350 nm": 7.5}, "mean_interband_ε2_from_800_to_2500_nm": 18}, "ground_state": {"method": "r²SCAN", "program": "dft", "energy_above_hull_meV_per_atom": 53, "magnetic_order": "none"}, "notes_on_the_results": {"notes": ["The free electrons' plasma energy is 5.87 eV (5.4 across c and 6.7 along c). The plasmon is given for light polarised along c, where the crystal conducts best. That polarisation's ε₁ first rises through zero at 2.06 eV, but with an ε₂ of 11 that is too damped to count as a plasmon. The lowest zero that is sharp, or has little loss, is the plasmon at 14.89 eV.", "Up to 8 eV, the mean ε₂ of the transitions between bands has local peaks of 24 at 1.0 eV and 14 at 3.4 eV. For light polarised along c, the ε₂ of the transitions between bands is already over 1 at 0.3 eV, the lowest energy that is looked at, so no onset is given. A clear window, in which it stays under 1 just above the plasmon, is looked for only where the plasmon lies under 5 eV.", "At 633 nm, depending on the polarisation, it reflects 48% across c and 44% along c, a contrast of 4 points.", "The absorption of a small sphere of it in water has no strong, clear peak between 0.5 and 5 eV, but rises to 60 μm² per μm³ by 5 eV. The sphere's plasmon needs ε₁ near −3.5 and a small ε₂.", "From 3.48 eV to 3.77 eV, ε₁ is negative for one polarisation and positive for another, and that is the widest of several such stretches. But to count as hyperbolic it has to be larger in size than ε₂ in both, and no such range is 0.05 eV wide. Within that stretch it comes nearest at 3.68 eV, where ε is −1.5 + 13i across c and 0.21 + 11i along c."]}, "run_times": {"this_property": ["r²SCAN single point with independent-particle optics (5 atoms, 864 k-points, 60 bands, k·p interpolation between the k-points): 25 s on 4 vCPUs (AMD EPYC)."]}}